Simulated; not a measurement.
{"formula": "Ba2SnO4", "space_group": "I4/mmm", "property": "shifts of the vibrations at Γ with pressure", "method": {"name": "harmonic modes at Γ, from force constants by perturbation theory in r²SCAN, in cells with 2% less and more volume, with the shape and atoms relaxed", "program": "The DFT code, with our own scripts for the modes and their slopes", "known_error": "In our tests on 14 insulators without moments, half of 62 measured slopes, all under 10 cm⁻¹ per GPa, were met within 0.4, and nine in ten within 1.1."}, "notes": ["A Grüneisen parameter is −d ln ν/d ln V, and a slope is that times the frequency over the bulk modulus, both at zero pressure and 0 K.", "In our tests, two codes' Grüneisen parameters differed by up to 0.15 for lines above 170 cm⁻¹, and mostly by up to 0.4 for those from 90 to 150, and none under 90 was compared. For a line near 90 cm⁻¹ that pressure softens fast, they were −5.9 and −4.4.", "Polar modes are taken at their transverse frequencies.", "The values leave out spin–orbit coupling.", "The remaining notes are on the crystal's structure and ground state.", "The gap in r²SCAN is typically 20 to 30% too narrow, by our tests."], "values": {"highest_mode_slope_cm-1_per_GPa": 12.2, "highest_mode_gruneisen_parameter": 2.22, "least_gruneisen_parameter_of_modes_from_50_cm-1": 0.19, "modes": [{"frequency_cm-1": 91, "symmetry": "Eg", "allowed_in": "Raman", "gruneisen_parameter": 2.5, "slope_cm-1_per_GPa": 2.1, "kinetic_energy_and_motion": "Ba 100%"}, {"frequency_cm-1": 154, "symmetry": "A1g", "allowed_in": "Raman", "gruneisen_parameter": 1.9, "slope_cm-1_per_GPa": 2.6, "kinetic_energy_and_motion": "Ba 100%"}, {"frequency_cm-1": 155, "symmetry": "A2u", "allowed_in": "infrared", "gruneisen_parameter": 2.7, "slope_cm-1_per_GPa": 3.9, "kinetic_energy_and_motion": "Ba 40%, Sn 39%, O 21%"}, {"frequency_cm-1": 218, "symmetry": "Eu", "allowed_in": "infrared", "gruneisen_parameter": 1.15, "slope_cm-1_per_GPa": 2.3, "kinetic_energy_and_motion": "O 83%, Sn 16%"}, {"frequency_cm-1": 236, "symmetry": "Eg", "allowed_in": "Raman", "gruneisen_parameter": 0.83, "slope_cm-1_per_GPa": 1.8, "kinetic_energy_and_motion": "O 100%"}, {"frequency_cm-1": 263, "symmetry": "Eu", "allowed_in": "infrared", "gruneisen_parameter": 1.19, "slope_cm-1_per_GPa": 2.9, "kinetic_energy_and_motion": "O 82%, Sn 18%"}, {"frequency_cm-1": 344, "symmetry": "A2u", "allowed_in": "infrared", "gruneisen_parameter": 0.19, "slope_cm-1_per_GPa": 0.6, "kinetic_energy_and_motion": "O 71%, Sn 29%"}, {"frequency_cm-1": 506, "symmetry": "A2u", "allowed_in": "infrared", "gruneisen_parameter": 1.21, "slope_cm-1_per_GPa": 5.6, "kinetic_energy_and_motion": "O 94%; stretches Sn–O"}, {"frequency_cm-1": 524, "symmetry": "A1g", "allowed_in": "Raman", "gruneisen_parameter": 0.99, "slope_cm-1_per_GPa": 4.7, "kinetic_energy_and_motion": "O 100%; stretches Sn–O"}, {"frequency_cm-1": 604, "symmetry": "Eu", "allowed_in": "infrared", "gruneisen_parameter": 2.22, "slope_cm-1_per_GPa": 12.2, "kinetic_energy_and_motion": "O 96%; stretches Sn–O"}], "other_modes_as_cm-1_and_gruneisen_parameter": [[122, 2.4], [267, 0.64]], "bulk_modulus_GPa": 110, "percent_change_of_axes_for_1_percent_of_volume": {"a": 0.35, "c": 0.3}}, "structure": {"cell": {"a": 4.159, "c": 13.311}, "sites": [["Ba", "4e", 0, 0, 0.3538], ["Sn", "2a", 0, 0, 0], ["O", "4c", 0, 0.5, 0], ["O", "4e", 0, 0, 0.1552]], "relaxed_in": "r²SCAN", "starting_structure": "a measured one from the Crystallography Open Database"}, "ground_state": {"method": "r²SCAN", "program": "dft", "energy_above_hull_meV_per_atom": 0, "magnetic_order": "none"}, "notes_on_the_results": {"notes": ["A separate calculation of its harmonic spectrum, by frozen waves, found no imaginary mode at its own wavevectors."]}, "run_times": {"this_property": ["r²SCAN relaxation in a fixed cell, 5 runs (7 atoms, 400 k-points): from 24 s (3 steps) to 37 s (4 steps) on 4 vCPUs, summing to 2.6 min.", "r²SCAN DFPT Γ-point phonons with their ground state, 3 runs (7 atoms, 72 k-points): 37 to 40 s each on 4 vCPUs (AMD EPYC), summing to 1.9 min.", "Together these used 18 vCPU-minutes."]}}